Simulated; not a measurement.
{"formula": "BaZnInGa2", "space_group": "Imm2", "property": "electric field gradients and quadrupole couplings", "method": {"name": "r²SCAN", "program": "dft", "known_error": "In our tests on 74 crystals, 83 quadrupole couplings of various elements lay typically 10% from the measured ones, and within 25% four times in five, though small ones can be far off."}, "notes": ["The gradients are for atoms at rest. Vzz is the tensor's principal value of largest size. A coupling is the size of eQVzz/h, for the isotope's tabulated quadrupole moment Q (Stone, IAEA, INDC(NDS)-0833, 2021). A site's number counts its element's sites in the structure's order.", "Spin–orbit coupling is left out, which can move the gradients at and beside In. In our tests it moved some heavy elements' by next to nothing, and Bi's in Bi₂Se₃ by over half."], "caution": "Some of these results are doubtful; see the notes after them.", "structure": {"cell": {"a": 4.571, "b": 4.584, "c": 11.363}, "sites": [["Ba", "2a", 0, 0, 0], ["Zn", "2a", 0, 0, 0.3857], ["In", "2b", 0, 0.5, 0.7528], ["Ga", "2a", 0, 0, 0.613], ["Ga", "2b", 0, 0.5, 0.2537]], "relaxed_in": "r²SCAN", "starting_structure": "a calculated one from the Alexandria database"}, "values": {"sites": {"Ba": {"Vzz_1e21_V_per_m2": 4.29, "asymmetry": 0.09, "isotope": "137Ba", "quadrupole_coupling_size_MHz": 24.5, "highest_NQR_line_MHz": 12.2}, "Zn": {"Vzz_1e21_V_per_m2": -1.56, "asymmetry": 0.81, "isotope": "67Zn", "quadrupole_coupling_size_MHz": 4.6, "highest_NQR_line_MHz": 1.25}, "In": {"Vzz_1e21_V_per_m2": -11.5, "asymmetry": 0.02, "isotope": "115In", "quadrupole_coupling_size_MHz": 214, "highest_NQR_line_MHz": 35.7}, "Ga1": {"Vzz_1e21_V_per_m2": 2.1, "asymmetry": 0.67, "Vzz_axis": "along a", "isotope": "69Ga", "quadrupole_coupling_size_MHz": 8.68, "highest_NQR_line_MHz": 4.66}, "Ga2": {"Vzz_1e21_V_per_m2": -6.07, "asymmetry": 0.08, "Vzz_axis": "along c", "isotope": "69Ga", "quadrupole_coupling_size_MHz": 25.1, "highest_NQR_line_MHz": 12.6}}}, "ground_state": {"method": "r²SCAN", "program": "dft", "energy_above_hull_meV_per_atom": 30, "magnetic_order": "none"}, "notes_on_the_results": {"notes": ["At Ga1, a coarser mesh of k-points changes the gradient by 9%.", "By Löwdin's projections, Ga1's p orbital along the axis of Vzz holds 0.71 electrons, and the two across it 0.80 each on average; Ga2's p orbital along the axis of Vzz holds 0.85 electrons, and the two across it 0.67 each on average. These counts move charge from anions to cations, so they compare only between sites with like neighbours, and to about 0.03 electron. In our tests an imbalance of under 0.2 electron followed the gradient poorly.", "At Ba, Zn and In, a coarser mesh of k-points may change the gradient by up to a quarter, or by 0.04 × 10²¹ V/m² where it is small.", "Where the asymmetry is near 1, Vzz's sign and axis say little."]}, "run_times": {"this_property": ["r²SCAN single point with electric field gradients (5 atoms, 3,600 k-points): 26 s on 16 vCPUs (AMD EPYC).", "r²SCAN single point with electric field gradients (5 atoms, 1,600 k-points): 42 s on 4 vCPUs (AMD EPYC).", "r²SCAN single point (5 atoms, 864 k-points): 42 s on 4 vCPUs (AMD EPYC).", "Together these used 13 vCPU-minutes."]}}